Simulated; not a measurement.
{"formula": "Ti5TaO12", "space_group": "C2/m", "property": "quasiparticle band gap", "method": {"name": "G₀W₀ from HSE06, without phonons or spin–orbit coupling, but for the values that name the coupling", "program": "VASP 6.6.1", "known_error": "In our tests on 15 magnetic insulators of 3d metals, G₀W₀ from HSE06 was within 0.45 eV of the measured gap, mostly an optical one, in five of divalent manganese, and 0.8 to 1.8 eV too wide in the others, but in one more, which r²SCAN leaves nearly without a gap, it was 1.1 eV too narrow."}, "notes": ["The d orbitals of Ti are filled as in the ground state, but neither HSE06 nor G₀W₀ has a U.", "Whether the gap is direct is left open, since the calculated cell is nearly 3 copies of a smaller one, whose bands it folds together.", "HSE06 can hold up moments and open a false gap in a compound that is really a metal, as many with one d electron or a mixed valence are.", "VASP gives the quasiparticle levels, in the ground state's magnetic order, and our own scripts extrapolate them in k-points and basis and interpolate them between k-points.", "The remaining notes are on the crystal's structure and ground state.", "r²SCAN+U can choose the wrong magnetic order, or give one to a crystal that really has none.", "A U can give moments to a compound with one d electron that really has none, as it does the metal SrVO₃, and VO₂, whose ions really pair."], "caution": "The crystal's structure or ground state is in some doubt; see the notes after the results.", "values": {"band_gap_eV": 1.0, "gap_type": null, "least_direct_gap_eV": null, "numerical_error_eV": 0.13, "band_gap_with_spin_orbit_eV": 1.0, "band_gap_in_HSE06_eV": 0.71, "distance_between_the_two_spins'_valence_tops_eV": 2.91, "distance_between_the_two_spins'_conduction_bottoms_eV": 0.05, "quasiparticle_weight_at_valence_top": 0.72, "quasiparticle_weight_at_conduction_bottom": 0.75}, "structure": {"cell": {"a": 8.862, "b": 6.589, "c": 7.2, "beta": 113.13}, "sites": [["Ti", "2a", 0, 0, 0], ["Ti", "4i", 0.3377, 0, 0.328], ["Ti", "4i", 0.3432, 0, 0.8423], ["Ta", "2c", 0, 0, 0.5], ["O", "4g", 0, 0.2956, 0], ["O", "4i", 0.1025, 0, 0.2969], ["O", "4i", 0.2327, 0, 0.0382], ["O", "4i", 0.4357, 0, 0.6301], ["O", "8j", 0.1645, 0.1989, 0.6646]], "relaxed_in": "r²SCAN+U (U = 1.4 eV on Ti)", "starting_structure": "a guess, made by putting other elements into another crystal's structure, and relaxing or resizing it with learned potentials"}, "ground_state": {"method": "r²SCAN+U", "program": "our DFT code", "energy_above_hull_meV_per_atom": 10, "band_gap_eV": 0.09, "band_gap_with_spin_orbit_eV": 0.09, "magnetic_order": "ferromagnetic", "kind_of_order_is_decided_in_this_method": false}, "notes_on_the_results": {"notes": ["The valence top of the majority spin lies 2.91 eV above the other spin's, and the conduction bottom of the majority spin lies 0.05 eV below the other spin's. So either spin may have the conduction bottom, whichever is named here. The two bottoms lie 0.05 eV apart in r²SCAN+U and 0.02 eV apart in HSE06.", "By their charge within the atoms' spheres, the states at the top are 72% Ti d and 13% O p, and those at the bottom 72% Ti d. In these runs HSE06's own gap is 0.71 eV. The electrons' permittivity ε∞, in the RPA on HSE06's orbitals, is 5.5 on the finest mesh. The quasiparticles' weights Z are 0.72 at the top and 0.75 at the bottom.", "Convergence: meshes of 4 and 8 k-points, with the screening and the empty bands cut off at 100 eV, put the two edge states 0.97 eV apart. Extrapolating the mesh changes that by −0.02 eV, and extrapolating the basis by +0.05 eV. These steps are numerical, and only their sum is G₀W₀'s gap. The basis's effect was found by G₀W₀ from r²SCAN+U on a coarse mesh, with cutoffs of up to 400 eV, and carried to these states by a fit on their orbitals. The gap's numerical error is about ±0.13 eV, mostly from the basis. The error of the conduction bottoms' distance is about ±0.12 eV.", "With spin–orbit coupling and the spins along c, the gap is 1.00 eV and the two spins' conduction bottoms lie 0.05 eV apart. The shifts are those of like states in self-consistent r²SCAN+U, at the edges' k-points and others near them in energy. That run has a U of 4 eV, starts from the collinear filling of the d orbitals, and tries no other.", "The remaining notes are on the crystal's structure and ground state.", "The magnetic order is undecided, since the lowest states are too close to rank with confidence.", "The gap depends on the order: in r²SCAN+U and on the same k-points, another state, with opposed spins and no net moment, has a gap that is 0.09 eV wider."]}, "run_times": {"this_property": ["VASP, G₀W₀@HSE06 quasiparticle energies with ground states in r²SCAN+U and HSE06 (18 atoms, 4 k-points, 512 bands, 100 eV screening cutoff, spin-polarised): 19 min on 16 vCPUs (Intel Xeon).", "VASP, G₀W₀@HSE06 quasiparticle energies with ground states in r²SCAN+U and HSE06 (18 atoms, 2×2×2 k-mesh, 512 bands, 100 eV screening cutoff, spin-polarised): 47 min on 32 vCPUs (Intel Xeon).", "VASP, G₀W₀@r²SCAN+U quasiparticle energies with their ground state (18 atoms, 2 k-points, 512 bands, 100 eV screening cutoff, spin-polarised): 5.2 min on 16 vCPUs (AMD EPYC).", "VASP, G₀W₀@r²SCAN+U quasiparticle energies with their ground state, 2 runs (18 atoms, 2 k-points, spin-polarised): 19 min (1,920 bands, 260 eV screening cutoff) and 81 min (3,584 bands, 400 eV screening cutoff) on 32 vCPUs.", "VASP, r²SCAN+U band energies with and without spin–orbit coupling, including their ground state (18 atoms, 2 k-points, spin-polarised): 7.2 min on 16 vCPUs (AMD EPYC).", "Together these used 87 vCPU-hours."]}}